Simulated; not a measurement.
{"formula": "Hf7TiO16", "space_group": "P-1", "property": "dielectric response", "method": {"name": "r²SCAN perturbation theory, at 0 K", "program": "dft", "known_error": "In our tests against measurements, in r²SCAN, electronic permittivities under 5, in transition metals' compounds, were typically 10% off (4 crystals), and static ones from 20 to 40 were 16% off (20, mostly measured at room temperature)."}, "notes": ["The indices and the reflectance, at normal incidence, hold well below the gap and above the vibrations, and the polarisability is by Clausius and Mossotti's relation. A single permittivity is a mean over directions, and the single index and the reflectance follow from the mean electronic permittivity. The principal indices are listed lowest first, and the birefringence is their spread.", "Tensors have x along a and y in the plane of a and b, and a Born tensor is that of the atom at its site's listed position, with a row for each direction of the field. An element's sites are numbered in the structure's order.", "The listed frequencies are harmonic, at Γ and transverse, with each degenerate set given once. Stability away from Γ wasn't calculated.", "The values leave out spin–orbit coupling.", "The remaining notes are on the crystal's structure and ground state.", "In a wide-gap oxide of Ti, V, Nb, Ta, Mo or W, the gap in r²SCAN is typically 0 to 15% below the measured edge of absorption, by our tests."], "structure": {"cell": {"a": 8.411, "b": 8.476, "c": 9.424, "alpha": 111.07, "beta": 107.69, "gamma": 104.98}, "sites": [["Hf", "2i", 0.1209, 0.3688, 0.0363], ["Hf", "2i", 0.124, 0.8671, 0.5358], ["Hf", "2i", 0.1643, 0.1606, 0.2839], ["Hf", "2i", 0.3313, 0.8396, 0.2135], ["Hf", "2i", 0.3337, 0.3446, 0.7198], ["Hf", "2i", 0.3742, 0.1289, 0.9658], ["Hf", "2i", 0.3745, 0.6322, 0.4668], ["Ti", "2i", 0.1717, 0.6536, 0.778], ["O", "2i", 0.0878, 0.8821, 0.1413], ["O", "2i", 0.0891, 0.3914, 0.6436], ["O", "2i", 0.0993, 0.3963, 0.266], ["O", "2i", 0.1119, 0.9006, 0.7664], ["O", "2i", 0.1325, 0.0999, 0.4898], ["O", "2i", 0.1333, 0.595, 0.9847], ["O", "2i", 0.2387, 0.6975, 0.6185], ["O", "2i", 0.244, 0.2041, 0.1148], ["O", "2i", 0.2573, 0.7997, 0.391], ["O", "2i", 0.2608, 0.303, 0.8926], ["O", "2i", 0.3617, 0.8979, 0.0081], ["O", "2i", 0.3671, 0.4058, 0.5154], ["O", "2i", 0.3897, 0.1007, 0.7346], ["O", "2i", 0.3894, 0.6017, 0.2362], ["O", "2i", 0.4049, 0.6212, 0.8593], ["O", "2i", 0.4131, 0.1202, 0.3599]], "relaxed_in": "r²SCAN", "starting_structure": "an ordered model of a disordered alloy, made by putting other elements into a structure from the Materials Project or the Crystallography Open Database and relaxing it with the learned potential PET-OMat"}, "values": {"static_permittivity": 20.4, "electronic_permittivity": 4.79, "ionic_permittivity": 15.6, "refractive_index": 2.19, "principal_refractive_indices": [2.131, 2.216, 2.221], "birefringence": 0.09, "reflectance_below_the_gap": 0.139, "electronic_polarisability_Å3_per_formula_unit": 36.2, "static_permittivity_tensor": [[20.3, -0.6, -2.2], [-0.6, 22.7, 2.7], [-2.2, 2.7, 18.2]], "electronic_permittivity_tensor": [[4.86, 0.03, -0.12], [0.03, 4.9, 0.1], [-0.12, 0.1, 4.62]], "born_charges_e": [{"site": "Hf1", "mean": 5.14, "tensor": [[5.35, 0.13, -0.24], [0.06, 5.23, 0.26], [0.05, 0.47, 4.85]]}, {"site": "Hf2", "mean": 5.3, "tensor": [[5.09, 0.13, -0.15], [0.09, 5.66, 0.47], [0.21, 0.45, 5.14]]}, {"site": "Hf3", "mean": 5.15, "tensor": [[5.46, -0.1, -0.41], [-0.03, 5.19, 0.12], [-0.56, -0.16, 4.82]]}, {"site": "Hf4", "mean": 5.23, "tensor": [[5.23, 0.12, -0.3], [0.09, 5.36, 0.01], [-0.49, -0.24, 5.09]]}, {"site": "Hf5", "mean": 5.11, "tensor": [[5.14, -0.19, -0.51], [-0.26, 5.48, -0.14], [-0.69, -0.31, 4.7]]}, {"site": "Hf6", "mean": 5.2, "tensor": [[5.34, 0.19, 0.05], [0.08, 5.31, 0.39], [0.24, 0.7, 4.93]]}, {"site": "Hf7", "mean": 5.22, "tensor": [[5.42, 0.17, 0.05], [0.32, 5.18, 0.17], [-0.08, 0.53, 5.06]]}, {"site": "Ti", "mean": 5.12, "tensor": [[5.19, -0.01, -0.4], [0.1, 5.34, 0.1], [-0.55, -0.04, 4.84]]}, {"site": "O1", "mean": -2.6, "tensor": [[-2.46, 0.17, -0.48], [0.24, -2.89, -1.34], [-0.4, -1.22, -2.46]]}, {"site": "O2", "mean": -2.6, "tensor": [[-2.13, 0.12, -0.43], [0.35, -3.22, -1.56], [-0.33, -1.45, -2.46]]}, {"site": "O3", "mean": -2.57, "tensor": [[-3.28, -0.22, -0.09], [-0.19, -2.08, 0.04], [-0.09, -0.04, -2.35]]}, {"site": "O4", "mean": -2.55, "tensor": [[-2.99, -0.26, -0.14], [-0.21, -2.19, -0.1], [-0.2, -0.13, -2.48]]}, {"site": "O5", "mean": -2.59, "tensor": [[-2.2, 0.04, -0.06], [0.1, -3.14, 0.04], [-0.04, 0.15, -2.42]]}, {"site": "O6", "mean": -2.54, "tensor": [[-2.2, -0.06, 0], [-0.02, -3.0, 0.06], [-0.01, 0.17, -2.41]]}, {"site": "O7", "mean": -2.6, "tensor": [[-2.61, -0.14, 1.14], [-0.4, -2.58, 1.23], [1.16, 1.03, -2.6]]}, {"site": "O8", "mean": -2.64, "tensor": [[-3.03, 0.08, 1.22], [0, -2.39, 0.82], [1.08, 0.72, -2.49]]}, {"site": "O9", "mean": -2.67, "tensor": [[-2.91, 0.07, 1.14], [-0.14, -2.52, 0.95], [1.08, 0.78, -2.57]]}, {"site": "O10", "mean": -2.64, "tensor": [[-2.86, 0.09, 1.07], [-0.04, -2.6, 0.99], [1.04, 0.77, -2.46]]}, {"site": "O11", "mean": -2.55, "tensor": [[-2.09, -0.02, 0.03], [-0.08, -3.04, -0.02], [-0.05, 0.02, -2.52]]}, {"site": "O12", "mean": -2.54, "tensor": [[-2.27, 0.04, -0.02], [0.02, -2.94, 0.07], [0.05, 0.15, -2.42]]}, {"site": "O13", "mean": -2.59, "tensor": [[-2.98, -0.27, -0.16], [-0.29, -2.34, -0.08], [-0.25, -0.05, -2.46]]}, {"site": "O14", "mean": -2.59, "tensor": [[-3.07, -0.25, -0.06], [-0.21, -2.23, 0.08], [-0.13, 0.03, -2.47]]}, {"site": "O15", "mean": -2.55, "tensor": [[-2.62, 0.21, -0.65], [0.32, -2.69, -1.17], [-0.63, -1.06, -2.34]]}, {"site": "O16", "mean": -2.64, "tensor": [[-2.51, -0.04, -0.61], [0.08, -2.9, -1.39], [-0.41, -1.26, -2.52]]}], "infrared_active_frequencies_cm-1": [84, 104, 105, 118, 124, 128, 130, 133, 150, 168, 171, 176, 179, 192, 196, 204, 206, 210, 221, 225, 228, 245, 254, 256, 272, 285, 288, 295, 302, 309, 326, 338, 344, 349, 358, 369, 379, 390, 394, 406, 412, 419, 449, 458, 461, 467, 468, 488, 495, 500, 506, 509, 523, 528, 550, 559, 565, 571, 579, 598, 621, 653, 665, 728, 732, 742, 762, 766, 787], "permittivity_that_each_adds": [0.27, 0.11, 0.01, 0.02, 0.04, 0.03, 0.16, 0.16, 0.07, 0.12, 0.11, 0.07, 0.21, 0.03, 0.11, 0.06, 0.07, 1.06, 0.0, 0.25, 0.27, 0.58, 0.05, 0.67, 0.53, 0.05, 0.38, 1.1, 2.42, 0.59, 0.45, 0.47, 1.44, 0.57, 0.13, 0.04, 0.33, 0.01, 0.25, 0.82, 0.1, 0.03, 0.12, 0.09, 0.06, 0.03, 0.02, 0.01, 0.07, 0.08, 0.31, 0.18, 0.01, 0.07, 0.02, 0.0, 0.02, 0.0, 0.01, 0.11, 0.04, 0.01, 0.0, 0.09, 0.03, 0.01, 0.0, 0.0, 0.0], "other_optical_frequencies_cm-1": [93, 99, 104, 106, 108, 112, 119, 125, 130, 133, 135, 138, 149, 154, 169, 174, 179, 193, 194, 203, 210, 223, 231, 238, 252, 264, 275, 285, 293, 299, 307, 317, 323, 332, 345, 355, 367, 372, 378, 397, 398, 408, 413, 442, 451, 456, 463, 474, 489, 496, 498, 499, 515, 528, 534, 550, 555, 559, 567, 575, 577, 584, 603, 636, 653, 672, 699, 704, 727, 741, 772, 794], "highest_polar_longitudinal_frequency_cm-1": 809}, "ground_state": {"method": "r²SCAN", "program": "dft", "energy_above_hull_meV_per_atom": 16, "magnetic_order": "none"}, "notes_on_the_results": {"notes": ["Of the 15.6 that the ions add to the mean permittivity, 2.42 comes from the vibration at 302 cm⁻¹ (kinetic energy 64% O, 18% Hf and 17% Ti) and 1.44 from that at 344 cm⁻¹ (82% O). The lowest vibration that adds 0.1 or more is at 84 cm⁻¹ (88% Hf), and adds 0.27. The polar vibrations' mean frequency, weighted by what each adds and taken over inverse squares, is 248 cm⁻¹.", "The lowest optical vibration's kinetic energy is 88% Hf, and the highest one's 97% O.", "The structure's symmetry forbids piezoelectricity."]}, "run_times": {"this_property": ["r²SCAN DFPT Γ-point phonons, permittivity and Born charges with their ground state (48 atoms, 3×3×3 k-mesh, 3×3×3 k-mesh for the density and further k-points of its own for the field's response): 8.4 min on 16 vCPUs (Intel Xeon)."]}}